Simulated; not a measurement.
{"formula": "NaPdF4", "space_group": "P2_1/c", "property": "altermagnetism and spin splitting", "method": {"name": "r²SCAN", "program": "dft", "known_error": "Its classing of a given order agreed with a second analysis for all 137 antiferromagnets in our tests, and r²SCAN overstated the largest splitting by 40% in the one metal that we set against photoemission (Yang et al., arXiv:2405.12575)."}, "notes": ["These values belong to the calculated collinear order, which may well not be the real one, and another order would have others.", "In the calculated order, spins are opposed in all of the Pd–Pd pairs at 3.86 Å and in none at 4.94 Å. The real crystal's pattern can be another.", "The remaining notes are on the crystal's structure and ground state.", "r²SCAN can choose the wrong magnetic order, or give one to a crystal that really has none."], "caution": "Some of these results are doubtful; see the notes after them.", "values": {"is_altermagnet": true, "largest_spin_moment_within_a_sphere_μB": 0.54, "wave_type": "d", "mean_splitting_in_the_top_1_eV_of_filled_states_eV": 0.02, "mean_splitting_in_the_bottom_1_eV_of_empty_states_eV": 0.18, "largest_splitting_in_those_filled_states_eV": 0.113, "is_clearly_below_other_sorts_of_order": false, "best_other_order_less_best_altermagnet_meV_per_magnetic_atom": 0.0}, "structure": {"cell": {"a": 5.89, "b": 4.936, "c": 5.946, "beta": 109.65}, "sites": [["Na", "2a", 0, 0, 0], ["Pd", "2d", 0.5, 0, 0.5], ["F", "4e", 0.1879, 0.1706, 0.3727], ["F", "4e", 0.3624, 0.7363, 0.673]], "relaxed_in": "r²SCAN", "starting_structure": "a calculated one from the Open Quantum Materials Database"}, "ground_state": {"method": "r²SCAN", "program": "dft", "energy_above_hull_meV_per_atom": 11, "magnetic_order": "antiferromagnetic"}, "notes_on_the_results": {"notes": ["It is an altermagnet, of d-wave type. No translation or inversion takes one spin's atoms to the other's, but a twofold screw rotation does. So the two spins' bands are split, with a sign that changes across two surfaces through Γ. Of the orders that were searched, the best that isn't an altermagnet lies within 1 meV per Pd of it, which is too close to rank. That compares the best order of each sort on the structure and k-points of the search's rougher runs, and so leaves out what each gains by relaxing. An order that alternates from cell to cell is no altermagnet. For each of the 7 distinct ways to double the cell, the one that is most like this order was also run, with no atom moved from this order's own relaxed structure. The lowest of those, which alternates across the (100) planes, lies within 1 meV per Pd of it, which is too close to rank. The energy that is given for the best other order counts the lowest of the doubled cells too.", "The splittings leave out spin–orbit coupling, and are between each band and the same band of the other spin at its k-point. A mean splitting is over a mesh of 1,009 k-points that is skewed to keep off the planes where symmetry allows no splitting. The largest splitting found in the top 1 eV of the filled states is 0.11 eV, between −0.89 and −0.77 eV from the valence top, at a point near k = (0.31, 0.14, −0.19). Bands are paired in order of energy, which understates a splitting where they cross. Here k is in the reciprocal axes of the conventional cell.", "The remaining notes are on the crystal's structure and ground state.", "Without a U, the gap in r²SCAN of a compound with moments on an open d shell can be several times too narrow."]}, "run_times": {"this_property": ["r²SCAN single point with band energies (12 atoms, 240 k-points, bands at 504 k-points, spin-polarised): 16 s on 16 vCPUs (AMD EPYC).", "r²SCAN single point, 8 runs (spin-polarised): from 10 s to 37 s (both of those: 24 atoms, 96 k-points) on 16 vCPUs, summing to 3.4 min.", "Together these used 58 vCPU-minutes."]}}